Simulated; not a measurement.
{"formula": "Ag8MnSe6", "space_group": "Pmn2_1", "property": "band gap", "method": {"name": "HSE06, without phonons or spin–orbit coupling", "program": "dft", "known_error": "In our tests HSE06 and r²SCAN disagreed on which magnets are half-metals, as on Co₂MnSi and Co₂FeSi, and we have no test of one spin's gap against measurement."}, "notes": ["HSE06 exaggerates a metal's splitting of the spins, and can make a half-metal of one that really has no such gap, or no moments.", "The calculation keeps the crystal's symmetry, so it could miss a gap that needs orbitals or charges to order, or atoms to pair.", "The remaining notes are on the crystal's structure and ground state.", "r²SCAN can give a metal moments that are too large, or that the real one lacks, and can choose the wrong order."], "structure": {"cell": {"a": 7.894, "b": 7.754, "c": 10.898}, "sites": [["Ag", "2a", 0, 0.1388, 0], ["Ag", "2a", 0, 0.1816, 0.4449], ["Ag", "4b", 0.1893, 0.0107, 0.2464], ["Ag", "4b", 0.2017, 0.6321, 0.8446], ["Ag", "4b", 0.2478, 0.6642, 0.1183], ["Mn", "2a", 0, 0.7746, 0.4857], ["Se", "2a", 0, 0.2971, 0.2232], ["Se", "2a", 0, 0.5478, 0.6371], ["Se", "2a", 0, 0.7971, 1.0004], ["Se", "2a", 0, 0.999, 0.637], ["Se", "4b", 0.2498, 0.7226, 0.3698]], "relaxed_in": "r²SCAN", "starting_structure": "a calculated one from the Alexandria database"}, "values": {"band_gap_eV": 0.0, "gap_of_one_spin_eV": 1.38}, "ground_state": {"method": "r²SCAN", "program": "dft", "energy_above_hull_meV_per_atom": 32, "band_gap_eV": 0.0, "magnetic_order": "ferromagnetic"}, "notes_on_the_results": {"notes": ["The valence and conduction bands overlap, by at least 0.33 eV.", "It is a half-metal in HSE06: the minority spin has a gap of 1.38 eV, with the Fermi level about 0.3 eV above the gap's lower edge.", "In r²SCAN it is a half-metal too."]}, "run_times": {"this_property": ["HSE06 single point with band energies, 2 runs (30 atoms, 12 k-points, bands at 13 k-points, spin-polarised): 7.3 to 7.5 min each on 32 vCPUs (Intel Xeon).", "PBEsol+U single point, 2 runs (30 atoms, 4 k-points, spin-polarised): 18 to 21 s each on 4 vCPUs (AMD EPYC).", "PBEsol+U search for the lowest filling of the orbitals (30 atoms, 4 k-points, spin-polarised, light settings): 37 s on 4 vCPUs (AMD EPYC).", "Together these used 7.9 vCPU-hours."]}}